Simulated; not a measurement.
{"formula": "CsAcS2", "space_group": "R-3m", "property": "orbital make-up of the electronic states", "method": {"name": "r²SCAN+rVV10, with Löwdin's projections of the states", "program": "our DFT code", "known_error": "In our tests on 61 crystals, our DFT code and VASP agreed within 0.05 eV on a centre and 1 point on a share nine times in ten, but another choice of orbitals often changes a share by 10 to 60% of itself, and typically moves a centre by 0.1 eV, or by 0.3 for an early metal's d and 0.7 for a metal's p."}, "notes": ["Our DFT code projects the states on free atoms' orbitals, made orthogonal by Löwdin's method, and our own script averages over energy, so counts and shares are approximate.", "A shell's centre is the mean energy of the middle 80% of its filled states, over all its element's atoms, and its marks are the means around their 10% and 90% points. Its count includes its share of the bonds, so a formally empty shell has one too.", "Energies are from the valence-band top, and states are counted down to −12 eV, or −17 for Cs 5p, Ac 6d and S 3p. A shell may have gaps between its marks, so its centre is a mean and needn't be a level. Weight in a distant band can pull a mark far out, and the centre too.", "The shares of the highest filled and the lowest empty state are means over any states that are degenerate with them. Those within 0.3 eV can differ, since a flatter band nearby can outweigh that state.", "The rest of the states lies in shells that aren't named, such as most elements' outer s, or in no orbital, as between the atoms. Most metals' empty p shells aren't projected on, so their neighbours' counts and shares take in part of that weight.", "The empty d shell of Cs isn't projected on, so the other atoms' shares take in part of that weight.", "The d shell of Ac is wide enough to take in part of the neighbours' states, so its weight in the filled states can be too high.", "The f shell of Ac is empty in the free atom, so its count is mixed in from other states, and its weight in the filled states depends much on the projection.", "These states are calculated without spin–orbit coupling, which would split Cs 5p.", "The remaining notes are on the crystal's structure and ground state.", "The gap in r²SCAN+rVV10 is typically 20 to 30% too narrow, by our tests."], "values": {"filled_shells": {"Cs 5p": {"electrons_per_atom": 5.9, "centre_eV": -7.41, "lower_mark_eV": -7.7, "upper_mark_eV": -7.2}, "Ac 6d": {"electrons_per_atom": 1.7, "centre_eV": null, "lower_mark_eV": null, "upper_mark_eV": -0.5}, "Ac 5f": {"electrons_per_atom": 0.5, "centre_eV": -1.74, "lower_mark_eV": -10.0, "upper_mark_eV": -0.1}, "S 3p": {"electrons_per_atom": 4.9, "centre_eV": -0.76, "lower_mark_eV": -1.7, "upper_mark_eV": -0.1}}, "shares_within_0.3_eV_of_the_valence_band_top_percent": {"S 3p": 88, "Ac 5f": 6, "Ac 6d": 2, "the rest": 5}, "shares_within_0.3_eV_of_the_conduction_band_bottom_percent": {"Ac 6d": 62, "S 3p": 6, "Ac 5f": 2, "the rest": 30}, "shares_of_the_highest_filled_state_percent": {"S 3p": 90, "Ac 5f": 6, "the rest": 4}, "shares_of_the_lowest_empty_state_percent": {"Ac 6d": 64, "S 3p": 5, "the rest": 31}}, "structure": {"cell": {"a": 4.453, "c": 24.172}, "sites": [["Cs", "3a", 0, 0, 0], ["Ac", "3b", 0, 0, 0.5], ["S", "6c", 0, 0, 0.2316]], "relaxed_in": "r²SCAN+rVV10", "starting_structure": "a calculated one from the Open Quantum Materials Database"}, "ground_state": {"method": "r²SCAN+rVV10", "program": "our DFT code", "energy_above_hull_meV_per_atom": 0, "magnetic_order": "none"}, "notes_on_the_results": {"notes": ["Part of Ac 6d lies far down, among the s bands, which pull its lower mark down to −10.8 eV, and can pull its centre too, which comes out at −2.68 eV, so neither is given as a value.", "The highest energy at which Cs 5p holds most of the states is −7.19 eV, and the next band begins 5.10 eV above that."]}, "run_times": {"this_property": ["Our DFT code, r²SCAN+rVV10 single point with density of states (4 atoms, 7×7×7 k-mesh, 15×15×15 k-mesh for the density of states): 9 s on 16 vCPUs (AMD EPYC)."]}}